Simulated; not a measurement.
{"formula": "Ca5Mn3Cl16", "space_group": "Cm", "property": "electric field gradients and quadrupole couplings", "method": {"name": "r²SCAN+U+rVV10 (U = 1.7 eV on Mn)", "program": "dft", "known_error": "In our tests on 74 crystals, none a known magnet or with a U, 83 quadrupole couplings lay typically 10% from the measured ones, but small ones can be far off, and in four salts with nearly degenerate d orbitals Fe's Mössbauer splittings were mostly 1.6 to 3 times too large."}, "notes": ["The gradients are for atoms at rest. Vzz is the tensor's principal value of largest size. A coupling is the size of eQVzz/h, for the isotope's tabulated quadrupole moment Q (Stone, IAEA, INDC(NDS)-0833, 2021). A site's number counts its element's sites in the structure's order.", "The gradients are those of the magnetic state, whose order, uneven filling of the orbitals or slight distortion can give a site a gradient or an asymmetry that the structure's symmetry forbids. Where it makes a site's atoms differ, the largest is given. An NQR line leaves out the hyperfine field of that order, which would split it.", "The remaining notes are on the crystal's structure and ground state.", "In our tests on five chlorides and bromides, the gap in r²SCAN with a U was up to 1.5 eV too narrow.", "r²SCAN+U+rVV10 can choose the wrong magnetic order, or give one to a crystal that really has none."], "caution": "Some of these results are doubtful; see the notes after them.", "values": {"sites": {"Ca1": {"Vzz_1e21_V_per_m2": -1.3, "asymmetry": 0.59, "isotope": "43Ca", "quadrupole_coupling_size_MHz": 1.28, "highest_NQR_line_MHz": 0.264}, "Ca2": {"Vzz_1e21_V_per_m2": 0.47, "asymmetry": 0.97, "isotope": "43Ca", "quadrupole_coupling_size_MHz": 0.464, "highest_NQR_line_MHz": 0.089}, "Ca3": {"Vzz_1e21_V_per_m2": -0.41, "asymmetry": 0.59, "isotope": "43Ca", "quadrupole_coupling_size_MHz": 0.4, "highest_NQR_line_MHz": 0.083}, "Ca4": {"Vzz_1e21_V_per_m2": 1.09, "asymmetry": 0.4, "isotope": "43Ca", "quadrupole_coupling_size_MHz": 1.08, "highest_NQR_line_MHz": 0.227}, "Mn1": {"Vzz_1e21_V_per_m2": -0.195, "asymmetry": 0.71, "isotope": "55Mn", "quadrupole_coupling_size_MHz": 1.56, "highest_NQR_line_MHz": 0.432}, "Mn2": {"Vzz_1e21_V_per_m2": 1.49, "asymmetry": 0.54, "isotope": "55Mn", "quadrupole_coupling_size_MHz": 11.9, "highest_NQR_line_MHz": 3.38}, "Cl1": {"Vzz_1e21_V_per_m2": 4.0, "asymmetry": 0.96, "Vzz_axis": "along b", "isotope": "35Cl", "quadrupole_coupling_size_MHz": 7.91, "highest_NQR_line_MHz": 4.53}, "Cl2": {"Vzz_1e21_V_per_m2": -3.71, "asymmetry": 0.93, "Vzz_axis": "at 79° to its shortest bond (to Mn)", "isotope": "35Cl", "quadrupole_coupling_size_MHz": 7.33, "highest_NQR_line_MHz": 4.17}, "Cl3": {"Vzz_1e21_V_per_m2": 1.13, "asymmetry": 0.73, "Vzz_axis": "at 62° to its shortest bond (to Ca)", "isotope": "35Cl", "quadrupole_coupling_size_MHz": 2.22, "highest_NQR_line_MHz": 1.21}, "Cl4": {"Vzz_1e21_V_per_m2": 3.78, "asymmetry": 0.11, "Vzz_axis": "towards a neighbouring Mn", "isotope": "35Cl", "quadrupole_coupling_size_MHz": 7.46, "highest_NQR_line_MHz": 3.74}, "Cl5": {"Vzz_1e21_V_per_m2": -7.86, "asymmetry": 0.13, "Vzz_axis": "at 83° to its shortest bond (to Mn)", "isotope": "35Cl", "quadrupole_coupling_size_MHz": 15.5, "highest_NQR_line_MHz": 7.79}, "Cl6": {"Vzz_1e21_V_per_m2": 3.83, "asymmetry": 0.0, "Vzz_axis": "towards a neighbouring Mn", "isotope": "35Cl", "quadrupole_coupling_size_MHz": 7.56, "highest_NQR_line_MHz": 3.78}, "Cl7": {"Vzz_1e21_V_per_m2": 4.14, "asymmetry": 0.85, "Vzz_axis": "along b", "isotope": "35Cl", "quadrupole_coupling_size_MHz": 8.17, "highest_NQR_line_MHz": 4.55}, "Cl8": {"Vzz_1e21_V_per_m2": -3.61, "asymmetry": 0.95, "Vzz_axis": "at 73° to its shortest bond (to Ca)", "isotope": "35Cl", "quadrupole_coupling_size_MHz": 7.13, "highest_NQR_line_MHz": 4.06}, "Cl9": {"Vzz_1e21_V_per_m2": 3.56, "asymmetry": 0.49, "Vzz_axis": "towards a neighbouring Mn", "isotope": "35Cl", "quadrupole_coupling_size_MHz": 7.02, "highest_NQR_line_MHz": 3.65}, "Cl10": {"Vzz_1e21_V_per_m2": 3.69, "asymmetry": 0.47, "Vzz_axis": "towards a neighbouring Mn", "isotope": "35Cl", "quadrupole_coupling_size_MHz": 7.29, "highest_NQR_line_MHz": 3.78}, "Cl11": {"Vzz_1e21_V_per_m2": -5.96, "asymmetry": 0.93, "Vzz_axis": "at 84° to its shortest bond (to Mn)", "isotope": "35Cl", "quadrupole_coupling_size_MHz": 11.8, "highest_NQR_line_MHz": 6.68}, "Cl12": {"Vzz_1e21_V_per_m2": 5.72, "asymmetry": 0.98, "isotope": "35Cl", "quadrupole_coupling_size_MHz": 11.3, "highest_NQR_line_MHz": 6.49}}}, "structure": {"cell": {"a": 13.392, "b": 7.713, "c": 12.263, "beta": 91.43}, "sites": [["Ca", "2a", 0, 0, 0], ["Ca", "2a", 0.1726, 0, 0.7364], ["Ca", "2a", 0.5043, 0, 0.2297], ["Ca", "4b", 0.4168, 0.2494, 0.5003], ["Mn", "2a", 0.6648, 0, 0.4994], ["Mn", "4b", 0.249, 0.2487, 0.0017], ["Cl", "2a", 0.1766, 0, 0.1164], ["Cl", "2a", 0.3252, 0, 0.8881], ["Cl", "2a", 0.3442, 0, 0.3672], ["Cl", "2a", 0.5115, 0, 0.6201], ["Cl", "2a", 0.6742, 0, 0.1122], ["Cl", "2a", 0.8211, 0, 0.3842], ["Cl", "2a", 0.8215, 0, 0.8894], ["Cl", "2a", 0.9944, 0, 0.63], ["Cl", "4b", 0.0842, 0.2681, 0.3775], ["Cl", "4b", 0.0956, 0.2401, 0.8779], ["Cl", "4b", 0.2474, 0.2636, 0.6176], ["Cl", "4b", 0.4069, 0.2567, 0.1203]], "relaxed_in": "r²SCAN+U+rVV10 (U = 1.7 eV on Mn)", "starting_structure": "a calculated one from the Alexandria database"}, "ground_state": {"method": "r²SCAN+U+rVV10", "program": "dft", "energy_above_hull_meV_per_atom": 30, "magnetic_order": "ferrimagnetic", "kind_of_order_is_decided_in_this_method": false}, "notes_on_the_results": {"notes": ["By Löwdin's projections, Cl11's p orbital along the axis of Vzz holds 1.92 electrons, and the two across it 1.84 each on average; Cl12's p orbital along the axis of Vzz holds 1.82 electrons, and the two across it 1.88 each on average; Cl5's p orbital along the axis of Vzz holds 1.94 electrons, and the two across it 1.84 each on average. These counts move charge from anions to cations, so they compare only between sites with like neighbours, and to about 0.03 electron. In our tests an imbalance of under 0.2 electron followed the gradient poorly.", "Where the asymmetry is near 1, Vzz's sign and axis say little.", "The remaining notes are on the crystal's structure and ground state.", "The magnetic order is undecided, since the lowest states are too close to rank with confidence."]}, "run_times": {"this_property": ["r²SCAN+U+rVV10 single point with electric field gradients (24 atoms, 72 k-points, spin-polarised): 2.3 min on 16 vCPUs (Intel Xeon).", "r²SCAN+U+rVV10 single point (24 atoms, 72 k-points, spin-polarised): 3.6 min on 16 vCPUs (Intel Xeon).", "Together these used 95 vCPU-minutes."]}}